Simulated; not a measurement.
{"formula": "RbAgSe4", "space_group": "P2_12_12_1", "property": "point defect", "of": {"defect": "As on Se's site", "site": ["Se", "4a", 0.135, 0.3626, 0.8168]}, "method": {"name": "r²SCAN+rVV10 supercell at one k-point, searched from several starting structures in PBEsol, corrected for its size, and set against HSE06's band edges", "program": "VASP 6.6.1, with our DFT code for the band edges and the permittivity, and pydefect 0.10.1 for the correction", "known_error": "Twenty-four acceptors' levels were 0.26 eV from measured ones on average, and mostly too deep; formation energies were 0.5 eV off for Schottky and Frenkel pairs, nearly all in halides, and a like calculation of neutral oxygen vacancies was 0.8 eV off."}, "notes": ["Only the nearest neighbours are listed, so longer bonds may be left out.", "The remaining notes are on the crystal's structure and ground state.", "r²SCAN+rVV10 puts Cu's and Ag's filled d levels too high, so such a compound's gap is typically 0.6 to 1.1 eV too narrow, and can close."], "caution": "Some of these results are doubtful; see the notes after them.", "values": {"host_band_gap_eV": 1.95, "stable_charges": [1, 0, -1], "transition_levels": [{"charges": "+1/0", "above_valence_band_eV": 0.45, "below_conduction_band_eV": 1.5}, {"charges": "0/-1", "above_valence_band_eV": 1.02, "below_conduction_band_eV": 0.93}], "formation_energy_with_fermi_level_at_valence_band_top_eV": {"+1": 0.45, "0": 0.9, "-1": 1.92}, "formation_energy_with_fermi_level_in_mid_gap_eV": 0.9, "growth_for_these_energies": {"favours_the_defect": "most", "chemical_potentials_from_elements_at_0_K_eV": {"As": -0.57, "Se": -0.03}, "in_equilibrium_with": ["solid AgSe₂ (structure by analogy)", "solid Rb₂Se₅ from the Materials Project", "solid RbAg₃Se₂ from the Materials Project", "solid Rb₃AsSe₄ from the Materials Project"]}, "unpaired_electrons": {"+1": 0, "0": 1, "-1": 0}, "capture_of_a_carrier": {"charge_before": -1, "captures": "hole", "zero_phonon_line_eV": 1.02, "relaxation_energy_eV": 0.25, "mean_phonon_energy_meV": 14, "huang_rhys_factor": 18.1, "classical_barrier_to_nonradiative_capture_eV": 0.58, "emission_peak_if_radiative_eV": 0.77, "emission_width_at_300_K_eV": 0.27}}, "structure": {"cell": {"a": 5.765, "b": 8.852, "c": 13.274}, "sites": [["Rb", "4a", 0.1654, 0.055, 0.3388], ["Ag", "4a", 0.0353, 0.1349, 0.0661], ["Se", "4a", 0.0873, 0.5799, 0.9227], ["Se", "4a", 0.1301, 0.6825, 0.6153], ["Se", "4a", 0.135, 0.3626, 0.8168], ["Se", "4a", 0.1917, 0.8617, 0.1034]], "relaxed_in": "r²SCAN+rVV10", "starting_structure": "a measured one from the Crystallography Open Database"}, "ground_state": {"method": "r²SCAN+rVV10", "program": "our DFT code", "energy_above_hull_meV_per_atom": 0, "magnetic_order": "none"}, "notes_on_the_results": {"notes": ["Charges from +1 to −1 were calculated, in a supercell of 48 atoms whose images lie 10.6 Å apart. There, at one mean-value k-point, away from Γ, VASP relaxed eleven defect structures with PBEsol, and then, with r²SCAN+rVV10, the best at each charge that the defect held. A relaxation stops, often at its first step in the second functional, once it is predicted to gain under 4 meV more in the first or 8 meV in the second, and that gain is counted. One that runs out of steps may have up to 50 meV left. The size correction (after Kumagai and Oba) uses a static permittivity of 8.6 to 9.8 by axis. Of three sites it is on the one that is lowest at a charge of −1, by 0.50 and 0.73 eV in PBEsol. Its other charges were started only there, and on another site its levels may differ. Of the four sites that Se has, only three were calculated.", "Aligned by the mean electrostatic potential, HSE06's valence-band top lies 0.32 eV below r²SCAN+rVV10's, and its conduction-band bottom 0.28 eV above r²SCAN+rVV10's, whose gap is 1.35 eV with the supercell's settings. Unless it is said below, a deep level stays put while those edges move, so its depth changes by that edge's shift.", "At a charge of −1, it has 2 Se at 2.39 to 2.44 Å and 1 Ag at 2.61 Å, where Se had 2 Se at 2.39 Å and 1 Ag at 2.78 Å. At a charge of 0, with one unpaired electron and 41% of the atoms' spin on one As, it has 2 Se at 2.36 to 2.41 Å and 1 Ag at 2.65 Å, where Se had 2 Se at 2.39 Å and 1 Ag at 2.78 Å. At a charge of +1, it has 2 Se at 2.31 to 2.39 Å and 1 Ag at 2.64 Å, where Se had 2 Se at 2.39 Å and 1 Ag at 2.78 Å, and lies 0.6 Å off the site.", "At a charge of −1 the defect can capture a hole from the valence-band top, which frees 1.02 eV. The atoms then move, by 4.7 amu^½ Å in mass-weighted distance, and give 0.25 eV to phonons, so the emission peaks at 0.77 eV. Of that relaxation, 0.06 eV is the correction for the cell's size, mostly for the ions' polarisation beyond it. The motion and its forces are only those within the cell. By the forces that set off that motion, the phonons' mean energy is 14 meV, and so the Huang–Rhys factor is 18. That makes the band 0.14 eV wide at half its height in the cold, and 0.27 eV at 300 K. The two states' parabolas cross 0.58 eV up, which is the classical barrier to capture without light. Any error in HSE06's gap passes into these energies. Stiff modes rule the phonons' mean energy, so the Huang–Rhys factor is a lower bound. In our tests in GaN, this method's emission peaks were 0.15 to 0.9 eV too low.", "With the Fermi level less than 0.03 eV below the conduction-band bottom its energy is below zero, so it would form until it had pushed the Fermi level back."]}, "run_times": {"this_property": ["Our DFT code, r²SCAN single point (24 atoms, 16 k-points): 30 s on 4 vCPUs (AMD EPYC).", "Our DFT code, r²SCAN single point (24 atoms, 60 k-points): 22 s on 16 vCPUs (AMD EPYC).", "Our DFT code, r²SCAN single point with band energies, 2 runs (24 atoms, 16 k-points): 21 s (bands at 21 k-points) and 38 s (bands at 43 k-points) on 16 vCPUs (AMD EPYC).", "Our DFT code, r²SCAN single point with band energies, 2 runs (24 atoms): 36 s (16 k-points, bands at 6 k-points) and 49 s (32 k-points, bands at 4 k-points) on 4 vCPUs (AMD EPYC).", "Our DFT code, HSE06 single point with band energies (24 atoms, 16 k-points, bands at 3 k-points): 4.8 min on 32 vCPUs (AMD EPYC).", "Our DFT code, r²SCAN DFPT Γ-point phonons, permittivity and Born charges with their ground state (24 atoms, 36 k-points, further k-points of its own for the field's response): 6.9 min on 16 vCPUs (AMD EPYC).", "pydefect, finite-size charge corrections, 11 runs: 2 to 3 s each on 4 vCPUs, summing to 23 s.", "Its runs, timed or not, include those on the perfect crystal, and any on an element, but not those behind its hull of competing phases."]}}